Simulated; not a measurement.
{"material": "amorphous SiO₂/largely crystalline HfO₂ with an oxide layer of 75% Ti and 25% Mg", "family": "dipole layers between amorphous silica and largely crystalline hafnia", "design": {"dopant": "Mg", "codopant": "Ti", "share": 75}, "added_cations_1e14_per_cm2": {"Mg": 1.81, "Ti": 5.44}, "method": "Learned potentials made this structure. NEP89 quenched the two films, and PET-MAD relaxed them, and then, with every mass set to 25 u, melted the middle of the stack at 5000 K, held it at 3200 K for 4.5 ps, cooled it to 1400 K in 9 ps and then to 100 K, and relaxed it. r²SCAN at 500 eV (PAW, Γ point, dipole correction) then relaxed it for up to 12 steps, towards 0.12 eV/Å. Atoms tagged 0 stayed where the potentials put them, and those tagged 2 moved as one body. The undoped stacks' and crystalline oxides' values were calculated beforehand in the DFT code, with the same PAW files. A threshold shift is the vacuum step of a blank, which is the same stack with a layer of HfO₂, less this stack's.", "check_against_measurements": "This method missed its check: for six elements, differences between mean shifts were 0.32 V off, where 0.25 was allowed and predicting no change gives 0.44. That supports a large change's direction, and not its size. The other quantities are unchecked. Measured with Ti alone, in other stacks: about +0.25 V for 1 nm of its oxide (Maeng et al., Applied Physics Letters 96, 082905, 2010).", "limits": "There is no silicon channel, gate metal or fixed charge, and the layer was put at the interface by hand. The potentials have no explicit long-range electrostatics. PET-MAD's energies favour large dipoles more than r²SCAN's do, so it probably exaggerates differences between layers. The slab's free faces can set its gap. The melt's height is fixed by an assumed volume for each oxide, which the added thickness mostly repeats.", "note": "This is one small glass. Its step scatters from glass to glass by 0.6 to 1.2 V, depending on the layer, so only the mean of many is a prediction. A state's shares are as the DFT code divides it among the atoms, and another division would give other shares.", "zero_of_the_shifts": "The blank only adds HfO₂ to HfO₂, which should shift nothing, yet its vacuum step lies 0.26 ± 0.05 V from that of the stack with no layer, for an unknown cause. So the zero of these shifts is unsure by about that much, and those from the blank were mostly more negative than the measured ones. This layer's mean shift is negative from the blank and positive from the stack with no layer, so the calculation doesn't show which way it moves a threshold.", "threshold_shift_of_all_cells_V": {"mean": -0.209, "standard_error": 0.064, "cells": 125, "mean_from_the_stack_with_no_layer": 0.057}, "r2SCAN": {"vacuum_step_hafnia_less_silica_eV": -0.854, "slab_gap_eV": 2.89, "highest_filled_state_shares": {"O": 0.95, "Si": 0.0, "Hf": 0.05, "Ti": 0.0, "Mg": 0.0}, "lowest_empty_state_shares": {"O": 0.2, "Si": 0.0, "Hf": 0.01, "Ti": 0.79, "Mg": 0.0}, "threshold_shift_V": -0.512, "largest_force_left_eV_per_angstrom": 0.093, "dopants": {"Mg": {"effective_coordination_number": 4.23, "oxygen_bond_angstrom": 2.028, "share_of_its_oxygens_on_Si": 0.38, "share_of_its_oxygens_on_Hf": 0.5}, "Ti": {"effective_coordination_number": 4.35, "oxygen_bond_angstrom": 1.862, "share_of_its_oxygens_on_Si": 0.48, "share_of_its_oxygens_on_Hf": 0.48}}, "Si_O_Si_bridges": 41, "oxygens_on_one_Si": 14, "O_O_bonds": 0}, "structure_from_the_learned_potentials": {"cell_angstrom": [10.5, 10.5, 29.0], "elements": "O O O O O Si Si O Si Si Si Si O O O O O O Si O O O Si O Si Si O Si Si O O O O O O Si O O O O Si O O O O Si Si Si O O O Si Si Si O O O O O O O Si O O O Si O O Si Si O O Hf O O O Hf Hf O O O O Hf O O Hf O O Hf O Hf O O O Hf O O O O O Hf Hf O O O O O O O Hf O O O O O O O Hf Hf Hf Hf O O O O O Hf O O Hf Hf O O Hf Hf O O Hf Hf O Hf Hf O O O O Ti O Mg Ti O Ti O Ti Ti O O O O O O O O Ti Mg O", "tags": "0001110111010010110000111011001110100011000101001010110000100111100011111221121121211121112222111222211222222112111211222111222222121121121112211111111111111111111111", "positions_angstrom": [[0.65, 7.372, 8.833], [7.923, 1.244, 9.062], [8.606, 9.774, 6.049], [0.634, 5.506, 10.415], [2.781, 10.014, 11.155], [7.903, 6.585, 10.221], [7.054, 9.508, 6.492], [5.938, 7.42, 13.763], [8.156, 2.801, 9.443], [5.516, 6.85, 12.3], [3.577, 5.791, 7.424], [3.422, 9.306, 14.634], [9.646, 9.429, 8.357], [1.666, 3.479, 5.497], [8.94, 7.816, 10.323], [0.365, 2.667, 7.595], [3.478, 4.077, 19.594], [2.338, 7.402, 10.84], [6.63, 6.561, 7.227], [2.725, 1.775, 7.119], [2.504, 6.864, 6.825], [7.392, 6.573, 8.672], [3.724, 4.244, 12.51], [4.298, 2.897, 11.77], [10.126, 2.404, 11.872], [6.426, 0.661, 8.799], [4.614, 8.028, 11.654], [5.695, 0.962, 14.326], [10.016, 9.482, 6.789], [9.395, 3.806, 5.724], [9.443, 2.674, 10.42], [6.688, 6.771, 11.228], [4.93, 5.364, 12.634], [0.58, 0.2, 6.606], [5.585, 0.64, 10.174], [1.262, 1.297, 7.608], [8.175, 3.65, 8.037], [7.003, 2.709, 5.798], [6.871, 3.197, 10.387], [2.788, 4.897, 11.409], [0.353, 3.848, 6.448], [1.536, 0.612, 9.037], [5.041, 6.431, 7.516], [4.352, 5.55, 15.482], [3.737, 4.37, 6.678], [0.104, 6.51, 14.472], [5.783, 1.675, 6.107], [3.136, 2.977, 6.113], [0.007, 3.896, 12.379], [4.432, 2.27, 5.38], [2.746, 8.563, 13.341], [7.929, 3.869, 6.451], [2.199, 5.868, 10.296], [1.394, 0.174, 10.594], [6.676, 9.743, 8.065], [6.801, 7.912, 6.322], [5.627, 1.62, 7.742], [6.175, 0.134, 5.666], [1.556, 5.868, 14.706], [0.434, 5.36, 7.065], [0.163, 8.031, 6.372], [10.168, 8.488, 9.551], [0.344, 9.443, 10.657], [9.261, 1.837, 13.151], [2.295, 10.407, 15.194], [0.928, 6.899, 7.278], [2.892, 5.455, 8.856], [7.207, 5.324, 6.34], [3.087, 8.516, 11.739], [10.143, 5.312, 11.666], [8.703, 5.32, 10.879], [10.221, 6.422, 12.872], [10.491, 2.166, 17.952], [1.625, 0.14, 21.607], [10.37, 8.245, 23.617], [6.918, 6.511, 19.961], [6.858, 7.826, 18.35], [3.372, 1.556, 22.09], [6.785, 8.316, 16.184], [10.22, 1.401, 19.881], [6.874, 0.186, 23.562], [10.402, 0.052, 17.821], [10.37, 6.805, 22.093], [3.305, 9.272, 19.637], [9.349, 10.334, 15.381], [8.558, 5.165, 19.508], [5.121, 7.919, 21.803], [0.134, 7.981, 15.155], [1.52, 10.255, 19.413], [4.878, 2.142, 15.035], [5.122, 9.392, 23.192], [8.633, 5.391, 21.608], [3.372, 0.187, 23.563], [8.619, 7.917, 21.806], [3.456, 2.526, 18.304], [3.417, 1.301, 19.992], [6.849, 3.984, 19.749], [6.868, 8.245, 23.62], [5.121, 2.67, 21.8], [6.873, 5.435, 23.562], [5.122, 4.142, 23.19], [1.733, 5.334, 19.43], [10.216, 2.259, 15.89], [10.375, 5.436, 23.567], [3.372, 5.437, 23.565], [3.373, 8.247, 23.618], [8.633, 0.139, 21.608], [1.624, 5.389, 21.608], [10.374, 0.185, 23.565], [0.682, 9.58, 16.201], [8.784, 3.599, 18.075], [8.622, 2.668, 21.805], [1.048, 3.68, 18.662], [5.334, 3.774, 17.732], [10.437, 9.189, 20.006], [1.621, 7.918, 21.807], [8.561, 8.849, 17.827], [3.509, 7.861, 18.126], [3.37, 6.807, 22.092], [6.869, 6.806, 22.093], [1.622, 9.392, 23.193], [5.187, 9.028, 18.063], [6.833, 1.324, 19.978], [2.367, 6.023, 17.531], [5.127, 0.143, 21.607], [10.374, 2.995, 23.614], [8.622, 9.391, 23.192], [6.87, 2.996, 23.616], [1.625, 2.668, 21.803], [1.624, 4.141, 23.192], [8.853, 10.21, 19.482], [3.374, 2.996, 23.617], [1.757, 8.812, 17.693], [5.183, 5.166, 19.404], [6.871, 1.558, 22.092], [10.374, 6.075, 19.836], [8.017, 0.868, 17.657], [8.625, 4.141, 23.192], [5.116, 10.416, 19.547], [6.975, 9.274, 19.78], [6.851, 2.456, 18.347], [10.373, 1.554, 22.091], [5.123, 5.392, 21.606], [7.006, 0.567, 15.195], [3.022, 3.78, 13.867], [5.225, 6.548, 17.874], [8.3, 4.87, 16.325], [5.103, 1.303, 18.032], [5.548, 3.899, 15.689], [5.782, 2.058, 11.307], [8.15, 6.102, 17.777], [5.614, 7.05, 15.468], [7.643, 3.119, 15.696], [8.803, 1.758, 14.93], [7.92, 9.89, 16.414], [3.42, 6.624, 19.865], [9.573, 5.526, 15.292], [4.68, 10.206, 14.143], [0.884, 1.389, 11.565], [3.884, 8.214, 15.768], [6.332, 1.411, 12.903], [2.759, 3.339, 16.475], [6.789, 5.536, 15.612], [2.68, 5.094, 15.871], [2.91, 2.125, 14.926], [1.913, 1.274, 17.917]]}, "structure_after_r2SCAN": {"cell_angstrom": [10.5, 10.5, 29.0], "elements": "O O O O O Si Si O Si Si Si Si O O O O O O Si O O O Si O Si Si O Si Si O O O O O O Si O O O O Si O O O O Si Si Si O O O Si Si Si O O O O O O O Si O O O Si O O Si Si O O Hf O O O Hf Hf O O O O Hf O O Hf O O Hf O Hf O O O Hf O O O O O Hf Hf O O O O O O O Hf O O O O O O O Hf Hf Hf Hf O O O O O Hf O O Hf Hf O O Hf Hf O O Hf Hf O Hf Hf O O O O Ti O Mg Ti O Ti O Ti Ti O O O O O O O O Ti Mg O", "tags": "0001110111010010110000111011001110100011000101001010110000100111100011111221121121211121112222111222211222222112111211222111222222121121121112211111111111111111111111", "positions_angstrom": [[0.65, 7.372, 8.833], [7.923, 1.244, 9.062], [8.606, 9.774, 6.049], [0.625, 5.39, 10.254], [2.813, 9.926, 11.073], [7.959, 6.541, 10.188], [7.054, 9.508, 6.492], [5.967, 7.374, 13.597], [8.192, 2.796, 9.43], [5.523, 6.802, 12.157], [3.577, 5.791, 7.424], [3.735, 9.218, 14.483], [9.646, 9.429, 8.357], [1.666, 3.479, 5.497], [8.968, 7.786, 10.32], [0.365, 2.667, 7.595], [3.951, 4.028, 19.36], [2.292, 7.3, 10.878], [6.63, 6.561, 7.227], [2.725, 1.775, 7.119], [2.504, 6.864, 6.825], [7.392, 6.573, 8.672], [3.735, 4.178, 12.411], [4.304, 2.825, 11.7], [10.212, 2.367, 11.791], [6.426, 0.661, 8.799], [4.663, 7.945, 11.396], [5.952, 0.877, 14.158], [10.016, 9.482, 6.789], [9.395, 3.806, 5.724], [9.518, 2.628, 10.346], [6.756, 6.67, 11.19], [4.896, 5.331, 12.441], [0.58, 0.2, 6.606], [5.573, 0.616, 10.154], [1.262, 1.297, 7.608], [8.175, 3.65, 8.037], [7.003, 2.709, 5.798], [6.914, 3.23, 10.354], [2.679, 4.754, 11.381], [0.353, 3.848, 6.448], [1.536, 0.612, 9.037], [5.041, 6.431, 7.516], [4.701, 5.398, 15.242], [3.737, 4.37, 6.678], [0.424, 6.418, 14.274], [5.783, 1.675, 6.107], [3.136, 2.977, 6.113], [0.06, 3.855, 12.311], [4.432, 2.27, 5.38], [2.979, 8.462, 13.256], [7.929, 3.869, 6.451], [2.177, 5.79, 10.279], [1.434, 0.137, 10.576], [6.676, 9.743, 8.065], [6.801, 7.912, 6.322], [5.627, 1.62, 7.742], [6.175, 0.134, 5.666], [1.944, 5.932, 14.43], [0.434, 5.36, 7.065], [0.163, 8.031, 6.372], [10.175, 8.489, 9.55], [0.348, 9.443, 10.656], [9.342, 1.771, 13.035], [2.597, 10.31, 15.032], [0.928, 6.899, 7.278], [2.892, 5.455, 8.856], [7.207, 5.324, 6.34], [3.151, 8.433, 11.638], [10.202, 5.248, 11.562], [8.749, 5.262, 10.817], [10.405, 6.388, 12.716], [11.004, 2.125, 17.697], [2.111, 0.068, 21.299], [10.856, 8.174, 23.309], [7.382, 6.436, 19.653], [7.323, 7.752, 18.06], [3.858, 1.485, 21.782], [7.201, 8.161, 15.89], [10.696, 1.335, 19.59], [7.36, 0.115, 23.254], [10.804, 0.027, 17.545], [10.856, 6.734, 21.786], [3.769, 9.222, 19.326], [9.701, 10.263, 15.1], [9.03, 5.076, 19.219], [5.607, 7.848, 21.495], [0.326, 7.853, 15.002], [1.96, 10.176, 19.136], [5.122, 2.04, 14.888], [5.608, 9.321, 22.884], [9.119, 5.32, 21.3], [3.858, 0.116, 23.255], [9.105, 7.846, 21.498], [3.903, 2.478, 18.072], [3.907, 1.239, 19.707], [7.306, 3.916, 19.414], [7.354, 8.174, 23.312], [5.607, 2.599, 21.492], [7.359, 5.364, 23.254], [5.608, 4.071, 22.883], [2.205, 5.28, 19.147], [10.586, 2.201, 15.644], [10.861, 5.365, 23.259], [3.858, 5.366, 23.257], [3.859, 8.176, 23.31], [9.119, 0.068, 21.3], [2.11, 5.318, 21.3], [10.86, 0.114, 23.257], [0.986, 9.435, 16.003], [9.3, 3.512, 17.84], [9.108, 2.597, 21.497], [1.558, 3.575, 18.498], [5.722, 3.714, 17.466], [10.865, 9.127, 19.704], [2.107, 7.846, 21.499], [9.023, 8.762, 17.502], [3.932, 7.816, 17.83], [3.856, 6.736, 21.784], [7.355, 6.735, 21.786], [2.108, 9.321, 22.885], [5.659, 8.954, 17.778], [7.356, 1.246, 19.646], [2.78, 5.958, 17.255], [5.613, 0.072, 21.299], [10.86, 2.924, 23.306], [9.108, 9.32, 22.884], [7.356, 2.925, 23.308], [2.111, 2.597, 21.495], [2.11, 4.07, 22.884], [9.288, 10.161, 19.175], [3.86, 2.924, 23.309], [2.136, 8.716, 17.456], [5.639, 5.101, 19.105], [7.357, 1.487, 21.784], [10.836, 6.009, 19.53], [8.39, 0.743, 17.308], [9.111, 4.07, 22.884], [5.595, 10.352, 19.24], [7.446, 9.19, 19.486], [7.298, 2.393, 18.001], [10.859, 1.483, 21.783], [5.609, 5.321, 21.298], [7.291, 0.45, 14.956], [3.141, 3.696, 13.815], [5.676, 6.482, 17.516], [8.671, 4.766, 16.078], [5.555, 1.245, 17.746], [5.908, 3.788, 15.453], [5.828, 2.06, 11.231], [8.574, 5.998, 17.475], [5.945, 6.896, 15.318], [7.906, 2.973, 15.68], [9.102, 1.648, 14.836], [8.269, 9.756, 16.104], [3.913, 6.565, 19.558], [10.027, 5.29, 15.077], [4.96, 10.114, 13.923], [0.991, 1.374, 11.538], [4.23, 8.144, 15.613], [6.529, 1.421, 12.749], [3.056, 3.288, 16.319], [7.188, 5.422, 15.273], [3.005, 4.998, 15.591], [3.136, 1.994, 14.84], [2.385, 1.175, 17.653]]}, "run_times": ["melt and quench of 2 cells with the learned potential PET-MAD, 64 runs (166 atoms): 2,293 to 5,733 s each on 4 vCPUs (AMD EPYC, Intel Xeon).", "r²SCAN relaxation, 127 runs (166 atoms): 90 to 1,188 s each on 16 vCPUs (AMD EPYC, Intel Xeon).", "HSE06 single point, 4 runs (166 atoms): 429 to 590 s each on 16 vCPUs (AMD EPYC)."]}